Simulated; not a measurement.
{"subject": "A step of wet etching: the Si–O bond of Si(OH)₃–OC₂H₅, attacked in water by F⁻, with 3 further water molecules", "context": "The cluster is a free molecule that stands for one site of deposited SiO₂, with no lattice to hold it. The etchant is met in ammonium fluoride and buffered HF. Clusters and etchants are crossed systematically, so this needn't be a workable etch, and one step's rate isn't a film's etch rate.", "cluster_smiles": "CC[O:2][Si:1](O)(O)O", "etchant_smiles": "[F-:3]", "numbered_atoms": "1 is the centre, 2 leaves it, and 3 or an atom like it attacks. Protons on N, O, S and halogens are free to move, so the names are of the starting forms.", "total_charge": -1, "method": {"search": "A learned potential (OrbMol-v2), with a correction for the solvent that we fitted to DFT, searched at random for the complexes, intermediates and saddles, with protons passing directly or by way of the other molecules. It kept only paths on which the named etchant breaks the named bond, though a water may bind the centre too, and which leave the cluster's other bonds whole. So an attack by another of the molecules, on another bond or on a capping group may be faster. Most of that search ran on a quicker network that we taught to copy the potential, which then refined the lowest. All structures are closed shells, so no path by way of radicals, or of the solid's own electrons and holes, was searched.", "structures_and_vibrations": "B3LYP-D4 in PySCF, in a C-PCM continuum of water with SMD's radii (but at least 2 Å for metals), then converged the lowest candidates, followed each saddle downhill to both its ends by relaxations in short steps, and gave the vibrations, by differences of its forces. Its basis is def2-SVP on H to F, and def2-TZVP on heavier atoms without the main groups' f functions, with diffuse functions on N, chalcogens and halogens. Every structure, vibration and energy here is from DFT or beyond. ", "energies": "Final energies are single points by PySCF, in the def2-TZVPD basis with density fitting, in SMD's continuum of water at 25 °C, with SMD18's radii for Br and I and at least 2 Å for each metal. Elements past Kr have def2's scalar-relativistic core potentials, and there is no other relativity, no spin–orbit coupling and no counterpoise correction. The second continuum is C-PCM, with 1.2 times the van der Waals radii (1.32 Å for H, and at least 2.4 Å for metals) and no surface tensions. The values in a vacuum are on the same structures. There most ions with two or more negative charges don't bind their last electrons, which only the basis holds in. CCSD(T) is a composite estimate of its basis limit in a vacuum, with ωB97M-V's solvation energy added: Hartree–Fock in quadruple zeta, MP2's correlation extrapolated from triple and quadruple zeta (both by PySCF), and Psi4's DLPNO-CCSD(T) less its local MP2 in triple zeta, with its normal cut-offs, but for a tight one on pairs and looser ones on triples. The bases are jun-cc-pV(n+d)Z for H, B to F and Al to Cl, cc-pwCVnZ for the d block, and aug-cc-pwCVnZ less its highest diffuse shell for the heavier p block, with core potentials from Cu on. The d block's outer cores and the heavier p block's d shells are correlated, and other cores are frozen. On 14 small reactions of ours, the local approximation was 0.014 eV (0.6% of their mean size) from canonical CCSD(T) on average, and at most 0.04 eV (3%), and bound every complex a little too weakly.", "charges_and_bond_orders": "Charges, Wiberg's bond orders (both in intrinsic atomic orbitals) and frontier levels are ωB97M-V's in SMD. Atoms are numbered by their lines in that point's own structure, and angles are in degrees.", "free_energies": "A free energy adds to each method's energy the zero-point and thermal terms of a rigid rotor and harmonic oscillator, with Grimme's free-rotor entropy for soft modes, at 1 mol/L. Each state is the lowest arrangement that was found for it, with no symmetry number or entropy of conformers, so values are for one bond. Changes of conformer and of hydrogen bonds, the moves of protons away from an intermediate's centre or within the reactants' and products' complexes, and a metal's uptake of water are all taken to be fast.", "barriers_and_rates": "The barrier is the largest rise in free energy along the path, from the separate reactants, their complex, or any intermediate that is reached before that rise's top. B3LYP-D4, with estimated thermal terms, judges which minima off the path are so reached. But where such a minimum seemed deep enough to raise the barrier, and its way in lay within about 30 kJ/mol of that top, ωB97M-V at 25 °C settles it for all methods. Every method's barrier is along the path that is lowest by ωB97M-V, which needn't be its own lowest. Rates are Eyring's, with no tunnelling or recrossing. The continuum is that of pure water at 25 °C at every temperature, which is a rough stand-in for a hot or concentrated bath, and its own entropy is counted in the energy. Bringing molecules together costs a gas's entropy here, so a barrier from the separate reactants probably grows too fast with temperature, by roughly 15 kJ/mol in 100 K, and these rates give no reliable activation energy."}, "known_errors": "These calculations missed their check against measurements, in every method. On 31 measured rates of molecules in water, ωB97M-V's barriers are 13 kJ/mol (17%) off on average, which is over a hundredfold in rate. It orders 49 of 53 clearly different pairs of molecules' rates rightly, but its differences are about as far off as the measured ones are large. Against 19 etch rates of Si, Ge and their compounds, each taken as one site's barrier, it's 27 kJ/mol (30%) off, and orders only 16 of 21 clear pairs rightly, so it doesn't predict selectivities. Its 22 activation energies are 30 kJ/mol (51%) too low on average. No molecule tested an oxidation, fluoride's attack on Si, or any bond of Si or Ge but Si–O, and nothing tested HfO₂, ZrO₂, a low-k film or any III–V compound but AlN. For Si–O bonds, ωB97M-V's barriers are 13 kJ/mol (19%) too high on average for four methylsiloxanes with H₃O⁺ and OH⁻, but 30 (30%) too low against six etch rates of silica. In our own tests, three new searches in place of the one, with an earlier and less thorough way of following them up, moved 102 barriers by 4 kJ/mol (6%) on average, 13 of them by over 10, and by at most 26. Converging and vibrating the structures again in a triple-zeta basis on every atom moved 21 smaller cases' barriers by 1.2 kJ/mol (1.4%) on average, and by at most 4. The forces leave out the grid's response. Adding it, on a finer grid, moved 34 structures' free energies by 0.3 kJ/mol on average (0.4% of a typical barrier), and by at most 3.", "separate_reactants": {"about": "The zero of every level is the cluster alone at 1 mol/L, and the etchant together with its waters at 1 mol/L, each in the continuum.", "cluster": {"centre": "Si4", "centre's_charge": 1.95, "centre's_neighbours": [{"atoms": "Si4–O3", "group": "O(C), which leaves", "length_ang": 1.627, "bond_order": 0.74, "charge": -0.77, "hydrogen_bonds_accepted": 0}, {"atoms": "Si4–O5", "group": "OH", "length_ang": 1.637, "bond_order": 0.75, "charge": -0.91, "hydrogen_bonds_accepted": 0, "angle_from_the_leaving_atom": 102}, {"atoms": "Si4–O6", "group": "OH", "length_ang": 1.637, "bond_order": 0.75, "charge": -0.91, "hydrogen_bonds_accepted": 0, "angle_from_the_leaving_atom": 114}, {"atoms": "Si4–O7", "group": "OH", "length_ang": 1.637, "bond_order": 0.75, "charge": -0.92, "hydrogen_bonds_accepted": 0, "angle_from_the_leaving_atom": 114}], "highest_filled_eV": -10.734, "lowest_empty_eV": 0.693, "imaginary_modes_counted_as_real_per_cm": ["8i"]}, "etchant_with_its_waters": {"molecules": "F⁻ + 3 H₂O", "highest_filled_eV": -11.043, "imaginary_modes_counted_as_real_per_cm": ["44i"]}}, "mechanism": "associative: the centre takes a new group, and the bond breaks afterwards", "lowest_path_found": [{"point": "the reactants' complex", "molecules": "SiC₂H₈O₄ + F⁻ + 3 H₂O", "free_energy_at_25_C_kJ_per_mol": {"ωB97M-V": 14.5, "PBE0-D3(BJ)": 7.8, "r²SCAN-D4": 3.4, "LC-ωPBE-D3(BJ)": 18.2, "CCSD(T)": 18.2, "ωB97M-V in C-PCM": 6.0}, "energy_without_thermal_terms_by_ωB97M-V_kJ_per_mol": -62.8, "centre": "Si4", "centre's_charge": 1.92, "centre's_neighbours": [{"atoms": "Si4–O3", "group": "O(C), which leaves", "length_ang": 1.636, "bond_order": 0.71, "charge": -0.78, "hydrogen_bonds_accepted": 0}, {"atoms": "Si4–O5", "group": "OH", "length_ang": 1.636, "bond_order": 0.76, "charge": -0.96, "hydrogen_bonds_accepted": 0, "angle_from_the_leaving_atom": 108}, {"atoms": "Si4–O6", "group": "OH", "length_ang": 1.632, "bond_order": 0.77, "charge": -0.95, "hydrogen_bonds_accepted": 0, "angle_from_the_leaving_atom": 105}, {"atoms": "Si4–O7", "group": "OH", "length_ang": 1.637, "bond_order": 0.76, "charge": -0.96, "hydrogen_bonds_accepted": 0, "angle_from_the_leaving_atom": 108}]}, {"point": "saddle 1", "what": "Between the two ends of its descents, Si4–F8 forms.", "unstable_mode_per_cm": "139i", "that_mode_mostly_changes": ["Si4–F8"], "free_energy_at_25_C_kJ_per_mol": {"ωB97M-V": 37.5, "PBE0-D3(BJ)": 45.7, "r²SCAN-D4": 34.3, "LC-ωPBE-D3(BJ)": 49.8, "CCSD(T)": 42.0, "ωB97M-V in C-PCM": 37.5}, "energy_without_thermal_terms_by_ωB97M-V_kJ_per_mol": -41.5, "centre": "Si4", "centre's_charge": 1.89, "centre's_neighbours": [{"atoms": "Si4–O3", "group": "O(C), which leaves", "length_ang": 1.682, "bond_order": 0.63, "charge": -0.79, "hydrogen_bonds_accepted": 0}, {"atoms": "Si4–O5", "group": "OH", "length_ang": 1.651, "bond_order": 0.74, "charge": -0.93, "hydrogen_bonds_accepted": 0, "angle_from_the_leaving_atom": 99}, {"atoms": "Si4–O6", "group": "OH", "length_ang": 1.665, "bond_order": 0.71, "charge": -0.93, "hydrogen_bonds_accepted": 0, "angle_from_the_leaving_atom": 98}, {"atoms": "Si4–O7", "group": "OH", "length_ang": 1.662, "bond_order": 0.71, "charge": -0.92, "hydrogen_bonds_accepted": 0, "angle_from_the_leaving_atom": 94}, {"atoms": "Si4–F8", "group": "F", "length_ang": 2.121, "bond_order": 0.25, "charge": -0.65, "hydrogen_bonds_accepted": 2, "angle_from_the_leaving_atom": 175}]}, {"point": "intermediate 1", "what": "an adduct", "molecules": "SiC₂H₈O₄F⁻ + 3 H₂O", "free_energy_at_25_C_kJ_per_mol": {"ωB97M-V": 23.3, "PBE0-D3(BJ)": 32.1, "r²SCAN-D4": 21.6, "LC-ωPBE-D3(BJ)": 32.8, "CCSD(T)": 23.9, "ωB97M-V in C-PCM": 21.8}, "energy_without_thermal_terms_by_ωB97M-V_kJ_per_mol": -59.3, "centre": "Si4", "centre's_charge": 1.89, "centre's_neighbours": [{"atoms": "Si4–O3", "group": "O(C), which leaves", "length_ang": 1.755, "bond_order": 0.52, "charge": -0.72, "hydrogen_bonds_accepted": 2}, {"atoms": "Si4–O5", "group": "OH", "length_ang": 1.681, "bond_order": 0.7, "charge": -0.93, "hydrogen_bonds_accepted": 0, "angle_from_the_leaving_atom": 92}, {"atoms": "Si4–O6", "group": "OH", "length_ang": 1.69, "bond_order": 0.66, "charge": -0.89, "hydrogen_bonds_accepted": 1, "angle_from_the_leaving_atom": 92}, {"atoms": "Si4–O7", "group": "OH", "length_ang": 1.68, "bond_order": 0.69, "charge": -0.92, "hydrogen_bonds_accepted": 0, "angle_from_the_leaving_atom": 88}, {"atoms": "Si4–F8", "group": "F", "length_ang": 1.764, "bond_order": 0.47, "charge": -0.67, "hydrogen_bonds_accepted": 0, "angle_from_the_leaving_atom": 178}]}, {"point": "saddle 2", "what": "Between the two ends of its descents, Si4–O3 breaks, H19 moves from O7 to O9 and H20 moves from O9 to O3.", "unstable_mode_per_cm": "134i", "that_mode_mostly_changes": ["O3–Si4"], "free_energy_at_25_C_kJ_per_mol": {"ωB97M-V": 74.6, "PBE0-D3(BJ)": 72.5, "r²SCAN-D4": 62.4, "LC-ωPBE-D3(BJ)": 82.8, "CCSD(T)": 77.8, "ωB97M-V in C-PCM": 66.4}, "energy_without_thermal_terms_by_ωB97M-V_kJ_per_mol": -3.9, "centre": "Si4", "centre's_charge": 1.93, "centre's_neighbours": [{"atoms": "Si4–O3", "group": "OH(C), which leaves", "length_ang": 2.184, "bond_order": 0.25, "charge": -0.63, "hydrogen_bonds_accepted": 0}, {"atoms": "Si4–O5", "group": "OH", "length_ang": 1.641, "bond_order": 0.75, "charge": -0.94, "hydrogen_bonds_accepted": 0, "angle_from_the_leaving_atom": 88}, {"atoms": "Si4–O6", "group": "OH", "length_ang": 1.661, "bond_order": 0.71, "charge": -0.92, "hydrogen_bonds_accepted": 0, "angle_from_the_leaving_atom": 83}, {"atoms": "Si4–O7", "group": "OH", "length_ang": 1.639, "bond_order": 0.76, "charge": -0.96, "hydrogen_bonds_accepted": 0, "angle_from_the_leaving_atom": 84}, {"atoms": "Si4–F8", "group": "F", "length_ang": 1.664, "bond_order": 0.53, "charge": -0.64, "hydrogen_bonds_accepted": 0, "angle_from_the_leaving_atom": 175}], "other_changing_bonds": [{"atoms": "O3–H20", "length_ang": 1.045, "bond_order": 0.61}, {"atoms": "O9–H20", "length_ang": 1.464, "bond_order": 0.24}]}, {"point": "the products' complex", "molecules": "SiH₂O₃F⁻ + C₂H₆O + 3 H₂O", "free_energy_at_25_C_kJ_per_mol": {"ωB97M-V": 26.9, "PBE0-D3(BJ)": 20.1, "r²SCAN-D4": 14.7, "LC-ωPBE-D3(BJ)": 34.7, "CCSD(T)": 25.0, "ωB97M-V in C-PCM": 19.6}, "energy_without_thermal_terms_by_ωB97M-V_kJ_per_mol": -49.1, "centre": "Si4", "centre's_charge": 1.92, "centre's_neighbours": [{"atoms": "Si4–O3", "group": "OH(C), which leaves", "length_ang": 3.604, "bond_order": 0, "charge": -0.65, "hydrogen_bonds_accepted": 1}, {"atoms": "Si4–O5", "group": "OH", "length_ang": 1.64, "bond_order": 0.74, "charge": -0.95, "hydrogen_bonds_accepted": 0}, {"atoms": "Si4–O6", "group": "O", "length_ang": 1.581, "bond_order": 0.97, "charge": -1.09, "hydrogen_bonds_accepted": 2}, {"atoms": "Si4–O7", "group": "OH", "length_ang": 1.646, "bond_order": 0.73, "charge": -0.96, "hydrogen_bonds_accepted": 0}, {"atoms": "Si4–F8", "group": "F", "length_ang": 1.638, "bond_order": 0.57, "charge": -0.61, "hydrogen_bonds_accepted": 0}]}], "barrier": {"at_25_C_kJ_per_mol": {"ωB97M-V": 74.6, "PBE0-D3(BJ)": 72.5, "r²SCAN-D4": 62.4, "LC-ωPBE-D3(BJ)": 82.8, "CCSD(T)": 77.8, "ωB97M-V in C-PCM": 66.4}, "range_over_the_methods_kJ_per_mol": 20.4, "that_range_as_percent_of_ωB97M-V's_barrier": 27, "by_ωB97M-V_it_runs": "from the separate reactants to saddle 2", "its_parts_by_ωB97M-V_kJ_per_mol": {"energy_in_a_vacuum": -61.5, "the_continuum": 57.6, "zero_point_energy": 12.0, "thermal_enthalpy": -8.4, "minus_T_times_entropy": 74.8}, "the_same_rise_by_the_structures'_B3LYP-D4_kJ_per_mol": 82.6}, "rates": [{"celsius": 25, "barrier_by_ωB97M-V_kJ_per_mol": 74.6, "log10_of_the_rate_per_second_with_1_mol_per_L_of_etchant": {"ωB97M-V": -0.3, "PBE0-D3(BJ)": 0.1, "r²SCAN-D4": 1.9, "LC-ωPBE-D3(BJ)": -1.7, "CCSD(T)": -0.8, "ωB97M-V in C-PCM": 1.2}, "log10_of_the_dilute_rate_constant_from_the_separate_reactants_by_ωB97M-V_L_per_mol_s": -0.3}, {"celsius": 80, "barrier_by_ωB97M-V_kJ_per_mol": 87.7, "log10_of_the_rate_per_second_with_1_mol_per_L_of_etchant": {"ωB97M-V": -0.1, "PBE0-D3(BJ)": 0.2, "r²SCAN-D4": 1.7, "LC-ωPBE-D3(BJ)": -1.3, "CCSD(T)": -0.6, "ωB97M-V in C-PCM": 1.1}}], "net_reaction": {"about": "That bond's reaction with the neutral reagent, between separate molecules in the continuum with no explicit water, each at 1 mol/L but for water, which is pure. Against eight measured equilibria, ωB97M-V's net reactions are 28 kJ/mol (109%) too favourable for the four in which HF replaces a borate's OH, and 6 (47%) off on average for the rest. Against the NBS tables (Wagman et al., J. Phys. Chem. Ref. Data 11, Suppl. 2, 1982), ωB97M-V in SMD hydrates a lone HF 14 kJ/mol (43%) too weakly, and a water 4 kJ/mol (16%) too strongly, which by itself makes the side with HF too high.", "smiles": "CCO[Si](O)(O)O + F >> CCO + O[Si](O)(O)F", "free_energy_at_25_C_kJ_per_mol": {"ωB97M-V": -43.5, "PBE0-D3(BJ)": -43.2, "r²SCAN-D4": -46.6, "LC-ωPBE-D3(BJ)": -41.9, "CCSD(T)": -43.8, "ωB97M-V in C-PCM": -41.3}, "energy_without_thermal_terms_by_ωB97M-V_kJ_per_mol": -38.3}, "other_saddles_or_held_points": {"about": "These are the structures' own B3LYP-D4 energies, with no thermal terms, above the reactants' complex. None is on the paths above.", "list": [{"between": ["the products' complex", "an adduct"], "is_a_saddle": true, "energy_kJ_per_mol": 92.6, "changing_bonds_ang": ["O–Si 2.03", "O–H 1.18", "O–H 1.25"]}, {"between": ["intermediate 1", "an adduct"], "is_a_saddle": true, "energy_kJ_per_mol": 93.4, "changing_bonds_ang": ["O–H 1.07", "O–H 1.42", "O–H 1.16", "O–H 1.27"]}]}, "starts_in_the_search": 9081, "series": ["Si(OH)₃ bound to a precursor's leftover group, in which what changes is the group that leaves", "Si(OH)₃–OC₂H₅ with each etchant"], "structures_ang": {"the separate cluster": ["C -0.822 2.044 0.171", "C 0.317 1.210 0.729", "O 0.790 0.260 -0.245", "Si 0.352 -1.303 -0.353", "O 1.045 -1.758 -1.764", "O -1.268 -1.535 -0.306", "O 0.834 -2.209 0.922", "H -0.507 2.576 -0.740", "H -1.138 2.791 0.916", "H -1.692 1.413 -0.074", "H 1.175 1.848 0.989", "H 0.005 0.683 1.646", "H 0.947 -2.678 -2.051", "H -1.819 -1.079 -0.959", "H 1.781 -2.262 1.120"], "the reactants' complex": ["C 0.664 -0.637 4.370", "C 1.013 -0.390 2.916", "O -0.183 -0.415 2.123", "Si -0.246 -0.140 0.512", "O 0.764 -1.192 -0.231", "O -1.807 -0.390 0.104", "O 0.217 1.406 0.236", "F -0.542 0.594 -3.642", "O 0.339 -1.682 -2.827", "O 1.066 2.021 -2.227", "O -2.638 0.756 -2.161", "H 1.577 -0.618 4.985", "H 0.182 -1.620 4.495", "H -0.023 0.138 4.746", "H 1.508 0.590 2.798", "H 1.709 -1.163 2.548", "H 0.608 -1.396 -1.195", "H -2.141 0.053 -0.726", "H 0.569 1.637 -0.668", "H -0.369 -2.333 -2.948", "H -0.028 -0.821 -3.188", "H 1.964 1.702 -2.399", "H 0.471 1.472 -2.820", "H -2.836 1.696 -2.036", "H -1.838 0.732 -2.766"], "saddle 1": ["C 3.258 1.008 2.698", "C 2.222 1.121 1.593", "O 1.840 -0.175 1.154", "Si 0.677 -0.462 -0.026", "O -0.605 0.279 0.703", "O 1.414 0.350 -1.279", "O 0.818 -2.116 0.066", "F -0.701 -0.973 -1.556", "O -3.257 0.624 -0.305", "O -2.955 -2.144 -0.823", "O -1.937 1.027 -2.760", "H 2.854 0.455 3.561", "H 3.562 2.010 3.042", "H 4.157 0.480 2.340", "H 2.634 1.701 0.747", "H 1.337 1.672 1.961", "H -1.472 0.344 0.250", "H 0.913 0.314 -2.106", "H 0.257 -2.568 -0.578", "H -3.372 -0.346 -0.400", "H -2.968 0.905 -1.200", "H -2.782 -2.659 -0.021", "H -2.070 -1.795 -1.098", "H -1.438 0.248 -2.407", "H -2.387 0.703 -3.554"], "intermediate 1": ["C 2.269 -1.007 0.991", "C 0.760 -0.879 1.107", "O 0.210 -0.270 -0.061", "Si -1.468 -0.489 -0.525", "O -1.220 -2.123 -0.829", "O -2.005 -0.018 1.008", "O -1.227 0.656 -1.730", "F -3.149 -0.656 -1.034", "O -0.999 2.409 1.967", "O 1.770 -0.503 -2.329", "O 1.035 2.309 -0.003", "H 2.552 -1.670 0.158", "H 2.681 -1.431 1.921", "H 2.739 -0.024 0.827", "H 0.501 -0.267 1.989", "H 0.308 -1.874 1.258", "H -2.026 -2.581 -1.105", "H -2.969 -0.040 1.093", "H -2.020 0.805 -2.263", "H -0.260 2.528 1.333", "H -1.388 1.552 1.685", "H 1.226 -0.115 -3.029", "H 1.210 -0.429 -1.518", "H 0.746 1.364 -0.106", "H 0.723 2.751 -0.806"], "saddle 2": ["C 2.841 0.020 0.075", "C 1.437 0.555 -0.155", "O 0.483 -0.504 -0.242", "Si -0.906 -0.998 -1.853", "O -1.283 0.596 -1.946", "O 0.478 -1.525 -2.606", "O -1.632 -1.922 -0.710", "F -1.876 -1.477 -3.117", "O -0.848 -1.259 1.713", "O -1.385 2.354 0.125", "O -1.685 1.052 2.488", "H 3.565 0.850 0.122", "H 2.898 -0.542 1.021", "H 3.141 -0.653 -0.746", "H 1.390 1.125 -1.096", "H 1.144 1.240 0.658", "H -1.212 1.177 -1.149", "H 1.266 -1.475 -2.048", "H -1.389 -1.779 0.256", "H 0.067 -0.774 0.678", "H -0.438 -1.888 2.323", "H -0.561 2.856 0.218", "H -1.501 1.896 1.001", "H -1.378 0.106 2.255", "H -2.618 0.970 2.735"], "the products' complex": ["C -3.447 -1.895 0.267", "C -2.496 -0.727 0.081", "O -1.238 -1.021 0.691", "Si 1.084 0.933 -1.253", "O 2.251 2.060 -1.493", "O 0.368 0.956 0.157", "O 1.721 -0.523 -1.684", "F 0.015 1.290 -2.440", "O 1.631 1.833 2.270", "O 0.267 -2.672 -0.811", "O 3.711 2.656 0.728", "H -3.621 -2.095 1.337", "H -3.042 -2.810 -0.195", "H -4.418 -1.674 -0.203", "H -2.349 -0.524 -0.997", "H -2.920 0.189 0.531", "H 2.830 2.278 -0.718", "H -0.617 -0.240 0.526", "H 1.217 -1.328 -1.403", "H 1.118 2.573 2.630", "H 1.103 1.504 1.471", "H -0.286 -3.039 -1.517", "H -0.359 -2.155 -0.233", "H 3.023 2.381 1.391", "H 4.454 2.049 0.866"]}, "run_times": ["search by a learned potential (OrbMol-v2) plus a model of solvation (25 atoms): 704 s on 32 vCPUs (AMD EPYC).", "convergence of saddles, with the descents to their ends, by B3LYP-D4 in C-PCM water, in PySCF, 4 runs (25 atoms): 434 to 746 s each on 8 vCPUs (AMD EPYC, Intel Xeon).", "relaxation of the lowest candidates by B3LYP-D4 in C-PCM water, in PySCF, 3 runs (25 atoms): 284 to 360 s each on 8 vCPUs (AMD EPYC, Intel Xeon).", "vibrations by B3LYP-D4 in C-PCM water, in PySCF, 6 runs (15 to 25 atoms): 134 to 841 s each on 16 vCPUs (AMD EPYC, Intel Xeon).", "def2-TZVPD single points in PySCF, in four functionals in SMD water, and in ωB97M-V also in C-PCM and a vacuum, 13 runs (2 to 25 atoms): 11 to 948 s each on 4 vCPUs (AMD EPYC, Intel Xeon).", "search by a learned potential (OrbMol-v2) plus a model of solvation, 2 runs (10 to 15 atoms): 109 to 170 s each on 16 vCPUs (AMD EPYC, Intel Xeon).", "relaxation of the lowest candidates by B3LYP-D4 in C-PCM water, in PySCF, 5 runs (2 to 15 atoms): 12 to 149 s each on 4 vCPUs (AMD EPYC, Intel Xeon).", "vibrations by B3LYP-D4 in C-PCM water, in PySCF, 4 runs (2 to 10 atoms): 7 to 75 s each on 4 vCPUs (AMD EPYC, Intel Xeon).", "search by a learned potential (OrbMol-v2) plus a model of solvation, 3 runs (2 to 9 atoms): 11 to 142 s each on 4 vCPUs (AMD EPYC)."]}